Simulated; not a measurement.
{"formula": "NaHg6F12", "space_group": "R-3", "property": "electric field gradients and quadrupole couplings", "method": {"name": "r²SCAN", "program": "dft", "known_error": "These runs use's own PAW data, which differ from the ground state's."}, "notes": ["The gradients are for atoms at rest. Vzz is the tensor's principal value of largest size. A coupling is the size of eQVzz/h, for the isotope's tabulated quadrupole moment Q (Stone, IAEA, INDC(NDS)-0833, 2021). A site's number counts its element's sites in the structure's order.", "Spin–orbit coupling is left out, which can move the gradients at and beside Hg. In our tests it moved some heavy elements' by next to nothing, and Bi's in Bi₂Se₃ by over half.", "We haven't compared a gradient at Hg with measurement, so the known error doesn't cover it."], "caution": "Some of these results are doubtful; see the notes after them.", "values": {"sites": {"Na": {"Vzz_1e21_V_per_m2": 1.09, "asymmetry": 0.0, "isotope": "23Na", "quadrupole_coupling_size_MHz": 2.74, "highest_NQR_line_MHz": 1.37}, "Hg": {"Vzz_1e21_V_per_m2": 5.92, "asymmetry": 0.74, "Vzz_axis": "towards a neighbouring F", "isotope": "201Hg", "quadrupole_coupling_size_MHz": 55.4, "highest_NQR_line_MHz": 30.1}, "F1": {"Vzz_1e21_V_per_m2": 3.39, "asymmetry": 0.62}, "F2": {"Vzz_1e21_V_per_m2": -5.26, "asymmetry": 0.8}}}, "structure": {"cell": {"a": 10.383, "c": 9.446}, "sites": [["Na", "3a", 0, 0, 0], ["Hg", "18f", 0.0531, 0.2632, 0.6534], ["F", "18f", 0.0384, 0.2186, 0.3962], ["F", "18f", 0.04, 0.213, 0.8918]], "relaxed_in": "r²SCAN", "starting_structure": "a calculated one from the Alexandria database"}, "ground_state": {"method": "r²SCAN", "program": "dft", "energy_above_hull_meV_per_atom": 37, "magnetic_order": "none"}, "notes_on_the_results": {"notes": ["At Na, F1 and F2, a coarser mesh of k-points may change the gradient by up to a quarter, or by 0.04 × 10²¹ V/m² where it is small.", "Where the asymmetry is near 1, Vzz's sign and axis say little.", "The remaining notes are on the crystal's structure and ground state.", "The ground state's Fermi level lies about 1.5 eV above a gap of about 1.5 eV, with 1 electron between them for every 19 atoms."]}, "run_times": {"this_property": ["r²SCAN single point with electric field gradients (19 atoms, 800 k-points): 23 s on 16 vCPUs (Intel Xeon).", "r²SCAN single point with electric field gradients on a coarser k-mesh as a check (19 atoms, 325 k-points): 49 s on 4 vCPUs (Intel Xeon).", "Together these used 9.4 vCPU-minutes."]}}